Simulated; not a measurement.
{"material": "amorphous SiO₂/largely crystalline HfO₂ with an oxide layer of 75% Pb and 25% Th", "family": "dipole layers between amorphous silica and largely crystalline hafnia", "design": {"dopant": "Pb", "codopant": "Th", "share": 25}, "added_cations_1e14_per_cm2": {"Pb": 5.44, "Th": 1.81}, "method": "Learned potentials made this structure. NEP89 quenched the two films, and PET-MAD relaxed them, and then, with every mass set to 25 u, melted the middle of the stack at 5000 K, held it at 3200 K for 4.5 ps, cooled it to 1400 K in 9 ps and then to 100 K, and relaxed it. r²SCAN at 500 eV (PAW, Γ point, dipole correction) then relaxed it for up to 12 steps, towards 0.12 eV/Å. Atoms tagged 0 stayed where the potentials put them, and those tagged 2 moved as one body. The undoped stacks' and crystalline oxides' values were calculated beforehand in the DFT code, with the same PAW files. A threshold shift is the vacuum step of a blank, which is the same stack with a layer of HfO₂, less this stack's.", "check_against_measurements": "This method missed its check: for six elements, differences between mean shifts were 0.32 V off, where 0.25 was allowed and predicting no change gives 0.44. That supports a large change's direction, and not its size. The other quantities are unchecked. No measured shift was compared for Pb. No measured shift was compared for Th.", "limits": "There is no silicon channel, gate metal or fixed charge, and the layer was put at the interface by hand. The potentials have no explicit long-range electrostatics. PET-MAD's energies favour large dipoles more than r²SCAN's do, so it probably exaggerates differences between layers. The slab's free faces can set its gap. The melt's height is fixed by an assumed volume for each oxide, which the added thickness mostly repeats.", "note": "This is one small glass. Its step scatters from glass to glass by 0.6 to 1.2 V, depending on the layer, so only the mean of many is a prediction. A state's shares are as the DFT code divides it among the atoms, and another division would give other shares.", "zero_of_the_shifts": "The blank only adds HfO₂ to HfO₂, which should shift nothing, yet its vacuum step lies 0.26 ± 0.05 V from that of the stack with no layer, for an unknown cause. So the zero of these shifts is unsure by about that much, and those from the blank were mostly more negative than the measured ones.", "threshold_shift_of_all_cells_V": {"mean": -0.705, "standard_error": 0.078, "cells": 128, "mean_from_the_stack_with_no_layer": -0.44}, "r2SCAN": {"vacuum_step_hafnia_less_silica_eV": -1.975, "slab_gap_eV": 3.568, "highest_filled_state_shares": {"Si": 0.05, "O": 0.95, "Hf": 0.0, "Pb": 0.0, "Th": 0.0}, "lowest_empty_state_shares": {"Si": 0.01, "O": 0.44, "Hf": 0.16, "Pb": 0.34, "Th": 0.05}, "threshold_shift_V": 0.431, "largest_force_left_eV_per_angstrom": 0.098, "dopants": {"Pb": {"effective_coordination_number": 2.96, "oxygen_bond_angstrom": 2.285, "share_of_its_oxygens_on_Si": 0.25, "share_of_its_oxygens_on_Hf": 0.62}, "Th": {"effective_coordination_number": 5.32, "oxygen_bond_angstrom": 2.293, "share_of_its_oxygens_on_Si": 0.0, "share_of_its_oxygens_on_Hf": 0.91}}, "Si_O_Si_bridges": 47, "oxygens_on_one_Si": 3, "O_O_bonds": 0}, "structure_from_the_learned_potentials": {"cell_angstrom": [10.5, 10.5, 30.0], "elements": "Si O Si Si Si O O O O Si O O Si O O O O O Si O O Si O O Si Si O Si O Si O O O O Si O O Si O Si O O O Si Si O Si Si Si O Si O O O Si O O O O O O O O Si O O O O O Si O O Hf O Hf O O O O O O Hf O O O Hf Hf O Hf O O Hf Hf Hf O O Hf O Hf O O Hf Hf Hf O Hf O O O Hf O O Hf Hf Hf O O O O O O Hf O O Hf O O O O O O O O O O Hf O O Hf Hf O O O O Pb Pb O Pb O O O Pb Pb Th O O O O Th O O Pb", "tags": "000010011100010000011100110110011101101110000110110000111001101111001000221212122212212122222111211121122122221122122121122111222221111112111111111111111111111111", "positions_angstrom": [[8.664, 9.329, 6.451], [10.185, 8.838, 6.39], [7.684, 6.596, 6.304], [7.259, 2.282, 8.73], [8.031, 8.515, 11.791], [2.057, 10.131, 6.372], [5.978, 1.662, 7.936], [2.738, 5.21, 11.226], [4.114, 6.917, 12.602], [2.765, 2.282, 9.506], [9.453, 3.037, 5.458], [3.985, 9.291, 7.848], [4.941, 5.082, 6.477], [10.111, 10.331, 9.958], [10.035, 4.465, 7.706], [1.264, 8.725, 8.436], [8.048, 9.364, 7.971], [1.68, 3.224, 8.504], [7.469, 8.053, 8.771], [3.548, 10.125, 12.696], [3.676, 7.318, 9.889], [2.148, 10.162, 13.533], [6.226, 5.941, 5.961], [8.746, 0.332, 5.841], [5.201, 4.355, 9.389], [3.936, 6.304, 11.154], [8.416, 2.32, 7.615], [8.987, 0.653, 10.819], [3.953, 3.422, 9.484], [5.539, 1.998, 6.391], [4.389, 0.881, 6.12], [2.453, 10.048, 15.103], [0.518, 7.992, 10.752], [7.871, 1.412, 9.944], [3.386, 0.126, 7.162], [1.48, 2.114, 10.592], [0.403, 4.955, 10.181], [2.026, 5.938, 6.325], [8.145, 10.119, 11.77], [3.63, 10.456, 11.082], [6.699, 3.678, 9.377], [6.88, 1.986, 5.468], [7.811, 8.13, 5.703], [4.512, 8.522, 9.149], [0.859, 4.606, 8.62], [9.722, 1.718, 11.797], [0.794, 2.104, 12.011], [1.22, 8.806, 6.814], [1.196, 4.993, 11.604], [5.281, 5.382, 10.703], [9.922, 4.499, 6.078], [8.8, 5.603, 5.682], [1.813, 5.718, 7.926], [5.887, 7.891, 8.63], [0.358, 7.765, 12.327], [0.745, 6.215, 12.607], [3.778, 1.487, 10.772], [4.932, 5.23, 8.081], [3.539, 5.602, 5.859], [2.176, 9.92, 10.567], [1.367, 1.076, 13.164], [0.9, 5.006, 5.561], [4.792, 9.575, 10.362], [0.883, 9.301, 9.876], [8.082, 7.979, 10.251], [9.278, 7.911, 12.658], [4.967, 3.49, 6.167], [1.839, 7.519, 6.072], [1.194, 8.837, 13.214], [8.409, 1.913, 6.044], [7.998, 6.759, 7.919], [3.024, 1.074, 8.405], [6.197, 5.242, 23.017], [7.308, 3.492, 22.726], [4.414, 0.044, 20.423], [10.03, 10.49, 22.529], [3.422, 5.297, 20.546], [7.639, 1.743, 24.54], [8.059, 5.348, 17.164], [4.83, 1.74, 24.492], [10.029, 3.485, 22.524], [3.532, 10.489, 24.115], [8.706, 8.704, 20.619], [2.06, 10.489, 22.723], [7.31, 10.494, 22.727], [1.819, 8.809, 18.928], [0.945, 1.739, 23.006], [3.037, 3.433, 18.925], [0.947, 8.74, 23.008], [2.388, 8.74, 24.538], [2.387, 1.742, 24.532], [8.784, 3.49, 24.113], [0.946, 5.238, 23.007], [9.874, 3.652, 20.412], [8.274, 3.302, 19.271], [0.271, 6.521, 18.764], [6.197, 8.744, 23.015], [8.511, 8.654, 16.982], [9.74, 6.941, 20.473], [8.624, 5.262, 20.73], [4.781, 10.492, 22.532], [4.456, 7.059, 20.359], [2.009, 5.242, 19.017], [8.784, 10.492, 24.115], [7.641, 5.241, 24.542], [1.794, 1.801, 19.031], [10.082, 1.74, 24.485], [4.831, 5.241, 24.491], [2.059, 6.99, 22.725], [6.194, 1.743, 23.016], [5.782, 3.595, 18.748], [5.839, 1.811, 20.828], [3.533, 6.989, 24.117], [3.53, 3.49, 24.115], [9.843, 10.377, 20.483], [10.027, 6.988, 22.525], [4.83, 8.739, 24.488], [3.357, 8.828, 20.483], [2.388, 5.239, 24.537], [6.693, 5.322, 13.971], [5.576, 0.151, 18.784], [8.786, 6.99, 24.116], [7.64, 8.746, 24.542], [0.364, 0.054, 18.768], [4.5, 3.497, 20.39], [5.79, 6.889, 18.864], [4.779, 6.99, 22.532], [10.082, 5.238, 24.482], [4.779, 3.49, 22.533], [2.06, 3.491, 22.72], [10.082, 8.735, 24.484], [3.224, 1.671, 20.588], [2.931, 7.089, 18.784], [5.86, 8.784, 20.86], [0.416, 1.799, 20.761], [9.485, 6.913, 17.184], [0.722, 5.202, 20.852], [7.309, 6.993, 22.732], [6.927, 1.817, 18.88], [7.165, 5.2, 19.194], [0.714, 8.663, 20.703], [8.146, 0.539, 19.84], [9.301, 3.089, 15.44], [2.134, 5.132, 16.966], [1.997, 7.162, 15.675], [9.569, 0.151, 16.521], [0.884, 8.357, 17.146], [5.556, 7.266, 14.189], [1.769, 1.93, 16.927], [5.923, 5.174, 20.871], [2.931, 0.011, 18.555], [3.649, 0.815, 16.423], [7.455, 5.414, 11.957], [0.638, 3.768, 16.079], [7.657, 1.062, 17.224], [6.769, 7.749, 12.401], [0.907, 3.667, 12.56], [10.461, 6.026, 15.686], [7.113, 8.9, 18.914], [8.329, 6.945, 18.976], [0.491, 3.574, 18.68], [7.212, 3.837, 15.708]]}, "structure_after_r2SCAN": {"cell_angstrom": [10.5, 10.5, 30.0], "elements": "Si O Si Si Si O O O O Si O O Si O O O O O Si O O Si O O Si Si O Si O Si O O O O Si O O Si O Si O O O Si Si O Si Si Si O Si O O O Si O O O O O O O O Si O O O O O Si O O Hf O Hf O O O O O O Hf O O O Hf Hf O Hf O O Hf Hf Hf O O Hf O Hf O O Hf Hf Hf O Hf O O O Hf O O Hf Hf Hf O O O O O O Hf O O Hf O O O O O O O O O O Hf O O Hf Hf O O O O Pb Pb O Pb O O O Pb Pb Th O O O O Th O O Pb", "tags": "000010011100010000011100110110011101101110000110110000111001101111001000221212122212212122222111211121122122221122122121122111222221111112111111111111111111111111", "positions_angstrom": [[8.664, 9.329, 6.451], [10.185, 8.838, 6.39], [7.684, 6.596, 6.304], [7.259, 2.282, 8.73], [7.958, 8.553, 11.797], [2.057, 10.131, 6.372], [5.978, 1.662, 7.936], [2.691, 5.183, 11.217], [3.933, 7.059, 12.466], [2.769, 2.283, 9.504], [9.453, 3.037, 5.458], [3.985, 9.291, 7.848], [4.941, 5.082, 6.477], [10.087, 10.335, 9.956], [10.035, 4.465, 7.706], [1.264, 8.725, 8.436], [8.048, 9.364, 7.971], [1.68, 3.224, 8.504], [7.469, 8.053, 8.771], [3.488, 10.114, 12.708], [3.624, 7.303, 9.79], [2.062, 10.151, 13.493], [6.226, 5.941, 5.961], [8.746, 0.332, 5.841], [5.197, 4.36, 9.388], [3.852, 6.321, 11.078], [8.416, 2.32, 7.615], [8.969, 0.657, 10.814], [3.965, 3.411, 9.505], [5.539, 1.998, 6.391], [4.389, 0.881, 6.12], [2.302, 10.022, 15.068], [0.436, 7.962, 10.693], [7.852, 1.405, 9.94], [3.386, 0.126, 7.162], [1.481, 2.181, 10.603], [0.361, 4.939, 10.172], [2.026, 5.938, 6.325], [8.135, 10.151, 11.795], [3.583, 10.431, 11.093], [6.697, 3.682, 9.378], [6.88, 1.986, 5.468], [7.811, 8.13, 5.703], [4.512, 8.522, 9.149], [0.859, 4.606, 8.62], [9.702, 1.733, 11.782], [0.767, 2.118, 11.994], [1.22, 8.806, 6.814], [1.146, 4.997, 11.587], [5.223, 5.41, 10.69], [9.922, 4.499, 6.078], [8.8, 5.603, 5.682], [1.813, 5.718, 7.926], [5.887, 7.891, 8.63], [0.263, 7.761, 12.265], [0.676, 6.218, 12.576], [3.743, 1.46, 10.775], [4.932, 5.23, 8.081], [3.539, 5.602, 5.859], [2.121, 9.91, 10.585], [1.34, 1.1, 13.14], [0.9, 5.006, 5.561], [4.752, 9.544, 10.39], [0.846, 9.29, 9.863], [8.038, 8.004, 10.265], [9.198, 7.902, 12.64], [4.967, 3.49, 6.167], [1.839, 7.519, 6.072], [1.086, 8.873, 13.107], [8.409, 1.913, 6.044], [7.998, 6.759, 7.919], [3.024, 1.074, 8.405], [5.308, 5.464, 22.532], [6.42, 3.714, 22.242], [3.542, 0.264, 19.941], [9.141, 10.712, 22.044], [2.562, 5.528, 20.061], [6.75, 1.965, 24.056], [7.195, 5.518, 16.729], [3.942, 1.962, 24.008], [9.14, 3.707, 22.04], [2.644, 10.711, 23.631], [7.846, 8.919, 20.105], [1.172, 10.711, 22.239], [6.422, 10.716, 22.242], [0.968, 9.086, 18.472], [0.056, 1.961, 22.521], [2.207, 3.628, 18.475], [0.058, 8.961, 22.524], [1.5, 8.962, 24.054], [1.499, 1.964, 24.047], [7.896, 3.711, 23.629], [0.058, 5.46, 22.522], [9.022, 3.871, 19.926], [7.418, 3.504, 18.806], [-0.601, 6.621, 18.27], [5.309, 8.966, 22.53], [7.648, 8.815, 16.442], [8.888, 7.15, 19.971], [7.763, 5.484, 20.234], [3.892, 10.714, 22.048], [3.598, 7.284, 19.864], [1.155, 5.425, 18.554], [7.895, 10.714, 23.631], [6.752, 5.462, 24.058], [0.922, 2.035, 18.572], [9.194, 1.962, 24.0], [3.942, 5.463, 24.007], [1.17, 7.211, 22.24], [5.306, 1.965, 22.531], [4.932, 3.803, 18.278], [4.979, 2.019, 20.342], [2.644, 7.21, 23.632], [2.642, 3.711, 23.631], [8.972, 10.594, 20.008], [9.139, 7.21, 22.04], [3.942, 8.961, 24.004], [2.478, 9.04, 20.02], [1.499, 5.461, 24.053], [6.223, 5.473, 13.812], [4.709, 0.367, 18.279], [7.898, 7.212, 23.632], [6.752, 8.968, 24.058], [-0.48, 0.274, 18.304], [3.652, 3.721, 19.914], [4.935, 7.125, 18.37], [3.891, 7.212, 22.047], [9.194, 5.46, 23.997], [3.891, 3.712, 22.048], [1.171, 3.713, 22.236], [9.194, 8.957, 24.0], [2.353, 1.886, 20.153], [2.056, 7.319, 18.273], [4.994, 9.006, 20.355], [-0.464, 2.01, 20.302], [8.667, 7.077, 16.684], [-0.143, 5.424, 20.394], [6.42, 7.215, 22.247], [6.082, 2.025, 18.418], [6.324, 5.417, 18.703], [-0.153, 8.878, 20.219], [7.272, 0.751, 19.396], [8.579, 3.204, 15.06], [1.407, 5.242, 16.537], [1.415, 7.325, 15.535], [8.725, 0.358, 15.992], [-0.006, 8.543, 16.743], [5.247, 7.474, 14.111], [0.948, 2.121, 16.479], [5.053, 5.41, 20.388], [2.112, 0.264, 18.144], [3.05, 1.233, 16.196], [7.306, 5.523, 11.996], [-0.009, 3.952, 15.422], [6.841, 1.186, 16.802], [6.669, 7.861, 12.416], [0.828, 3.685, 12.59], [9.707, 6.144, 15.269], [6.271, 9.11, 18.393], [7.486, 7.176, 18.473], [-0.33, 3.772, 18.241], [6.482, 3.868, 15.379]]}, "run_times": ["melt and quench of 2 cells with the learned potential PET-MAD, 64 runs (162 atoms): 2,107 to 6,017 s each on 4 vCPUs (AMD EPYC, Intel Xeon).", "r²SCAN relaxation, 128 runs (162 atoms): 150 to 1,161 s each on 16 vCPUs (AMD EPYC, Intel Xeon).", "HSE06 single point, 4 runs (162 atoms): 513 to 1,019 s each on 16 vCPUs (AMD EPYC, Intel Xeon)."]}